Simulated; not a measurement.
{"formula": "HgCdTe2", "space_group": "I-42d", "property": "dielectric response", "method": {"name": "r²SCAN perturbation theory for the field, and r²SCAN+rVV10 finite displacements for the vibrations, at 0 K", "program": "dft", "known_error": "In our tests against measurements, in r²SCAN, electronic permittivities of main-group and closed-shell compounds were typically 4% too high (65 crystals), and static ones under 20 were 4% off (85, mostly measured at room temperature)."}, "notes": ["In our tests on crystals that have gaps under 1.5 eV and no Pb or Bi, the electronic permittivity was up to 40% off.", "The indices and the reflectance, at normal incidence, hold well below the gap and above the vibrations, and the polarisability is by Clausius and Mossotti's relation. A single permittivity is a mean over directions, and the single index and the reflectance follow from the mean electronic permittivity. The principal indices are listed lowest first, and the birefringence is their spread.", "Tensors have x along a and y in the plane of a and b, and a Born tensor is that of the atom at its site's listed position, with a row for each direction of the field.", "The listed frequencies are harmonic, at Γ and transverse, with each degenerate set given once. Stability away from Γ wasn't calculated.", "The static permittivity is for a cell that keeps its shape, so it leaves out any part from a piezoelectric strain.", "The remaining notes are on the crystal's structure and ground state.", "The ground state's two gaps alone don't show whether spin–orbit coupling has inverted the bands.", "With spin–orbit coupling a gap in r²SCAN+rVV10 is usually too narrow, unless the bands are inverted, so it needn't be nearer the real one than the gap without."], "caution": "Some of these results are doubtful; see the notes after them.", "values": {"static_permittivity": 16.1, "electronic_permittivity": 10.5, "ionic_permittivity": 5.57, "refractive_index": 3.25, "principal_refractive_indices": [3.243, 3.243, 3.25], "birefringence": 0.007, "reflectance_below_the_gap": 0.28, "electronic_polarisability_Å3_per_formula_unit": 25.2, "static_permittivity_tensor": [[15.8, 0, 0], [0, 15.8, 0], [0, 0, 16.7]], "electronic_permittivity_tensor": [[10.5, 0, 0], [0, 10.5, 0], [0, 0, 10.6]], "born_charges_e": [{"site": "Hg", "mean": 2.85, "tensor": [[2.82, -0.16, 0], [0.16, 2.82, 0], [0, 0, 2.91]]}, {"site": "Cd", "mean": 2.3, "tensor": [[2.33, 0.17, 0], [-0.17, 2.33, 0], [0, 0, 2.24]]}, {"site": "Te", "mean": -2.57, "tensor": [[-2.59, 0, 0], [0, -2.56, -0.04], [0, 0, -2.58]]}], "infrared_active_frequencies_cm-1": [18, 29, 39, 96, 122, 124, 140, 149, 153], "permittivity_that_each_adds": [0.14, 0.63, 0.46, 0.51, 1.26, 1.89, 0.4, 0.14, 0.14], "other_optical_frequencies_cm-1": [30, 108, 122, 122, 130, 152], "highest_polar_longitudinal_frequency_cm-1": 160}, "structure": {"cell": {"a": 6.517, "c": 13.057}, "sites": [["Hg", "4a", 0, 0, 0], ["Cd", "4b", 0, 0, 0.5], ["Te", "8d", 0.251, 0.25, 0.125]], "relaxed_in": "r²SCAN+rVV10", "starting_structure": "a calculated one from the Open Quantum Materials Database"}, "ground_state": {"method": "r²SCAN+rVV10", "program": "dft", "energy_above_hull_meV_per_atom": 5, "magnetic_order": "none"}, "notes_on_the_results": {"notes": ["The least direct gap is only 0.34 eV in r²SCAN, whose gaps are usually too narrow, so the electronic permittivity and the figures that follow from it may be too large. In our tests r²SCAN's ε∞ was 7% above measurement in GaAs, but 29% in Cu₂O, whose band edge has d states.", "Of the 5.57 that the ions add to the mean permittivity, 1.89 comes from the vibration at 124 cm⁻¹ (kinetic energy 59% Te, 24% Cd and 17% Hg), 1.26 from that at 122 cm⁻¹ (63% Te, 22% Hg and 15% Cd) and 0.63 from that at 29 cm⁻¹ (40% Hg, 33% Cd and 27% Te). The lowest vibration that adds 0.1 or more is at 18 cm⁻¹ (63% Hg, 25% Te and 13% Cd), and adds 0.14. The polar vibrations' mean frequency, weighted by what each adds and taken over inverse squares, is 56 cm⁻¹.", "The lowest optical vibration's kinetic energy is 63% Hg, 25% Te and 13% Cd, and the highest one's 66% Te and 32% Cd.", "The lowest frequency is too near zero to tell whether the crystal would distort, since for such a vibration a real one under 20 cm⁻¹ can't be told from an imaginary one.", "Spin–orbit coupling more than halves the gap in r²SCAN+rVV10, so these values, which leave it out, may be far off.", "The remaining notes are on the crystal's structure and ground state.", "In r²SCAN+rVV10, a gap as narrow as this crystal's is often half the real one, or less."]}, "run_times": {"this_property": ["r²SCAN+rVV10 finite-difference Γ-point phonons with their ground state (8 atoms, 147 k-points): 69 s on 16 vCPUs (AMD EPYC).", "r²SCAN DFPT permittivity and Born charges with their ground state (8 atoms, 147 k-points, further k-points of its own for the field's response): 61 s on 16 vCPUs (AMD EPYC).", "Together these used 35 vCPU-minutes."]}}